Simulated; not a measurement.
{"formula": "MgZn2(AsO4)2", "space_group": "P2_1/c", "property": "point defect", "of": {"defect": "Dy on Zn's site"}, "method": {"name": "HSE06 supercell at one k-point, with the atoms held where r²SCAN left them after a search in PBEsol, and corrected for its size, with the 4f electrons of Dy held in the core, as many as Dy³⁺ has", "program": "VASP 6.6.1, with our DFT code for the band gap and the permittivities, and pydefect 0.10.1 for the correction", "known_error": "This sort of defect wasn't checked systematically, but donors' levels deeper than 0.1 eV were 0.3 eV from measured ones on average, and anion vacancies' 0.5 eV; any level at which the 4f shell of Dy gains or loses an electron is missing, and so is any charge that needs one."}, "notes": ["Charges from +1 to −1 were calculated, in a supercell of 78 atoms whose images lie 9.9 Å apart. There, at one mean-value k-point, away from Γ, VASP relaxed eleven defect structures with PBEsol, and then, with r²SCAN, the best at each charge that the defect held. A relaxation stops, often at its first step in the second functional, once it is predicted to gain under 4 meV more in the first or 8 meV in the second, and that gain is counted. One that runs out of steps may have up to 50 meV left. The size correction (after Kumagai and Oba) uses a static permittivity of 6.4 to 8.3 by axis.", "The 4f electrons of Dy are held in the core, so any band edge, level or trapping that they would bring is left out.", "This Dy has its usual valence at a charge of +1, so at −1 the last electrons may be trapped on the host's atoms beside it. Only the nearest neighbours are listed, so longer bonds may be left out.", "The remaining notes are on the crystal's structure and ground state.", "The gap in r²SCAN is typically 20 to 30% too narrow, by our tests."], "caution": "Some of these results are doubtful; see the notes after them.", "structure": {"cell": {"a": 5.296, "b": 8.401, "c": 8.871, "beta": 119.76}, "sites": [["Mg", "2a", 0, 0, 0], ["Zn", "4e", 0.0175, 0.1388, 0.6127], ["As", "4e", 0.3536, 0.6939, 0.3062], ["O", "4e", 0.1762, 0.6278, 0.7436], ["O", "4e", 0.2132, 0.5668, 0.1357], ["O", "4e", 0.2753, 0.6365, 0.4595], ["O", "4e", 0.2847, 0.1982, 0.1155]], "relaxed_in": "r²SCAN", "starting_structure": "a calculated one from the Materials Project"}, "values": {"host_band_gap_eV": 4.89, "stable_charges": null, "transition_levels": [{"charges": "+1/-1", "above_valence_band_eV": null, "below_conduction_band_eV": null}]}, "ground_state": {"method": "r²SCAN", "program": "our DFT code", "energy_above_hull_meV_per_atom": 0, "magnetic_order": "none"}, "notes_on_the_results": {"notes": ["VASP then ran HSE06 on three of the defect's structures and on the perfect cell, with the atoms held. Those are the states that were stable in r²SCAN or might become so, and the hybrid hasn't tested any other charge. The valence-band top is the perfect cell's highest level, moved by r²SCAN's step from its k-point to the true top, and the gap of 4.9 eV is HSE06's by our DFT code.", "As the Fermi level rises through the gap, the defect's charge seems to go from +1 to −1. (+1/−1) isn't settled: at a charge of 0, the study in r²SCAN, with self-interaction taken out, traps its electron, and the hybrid binds it less than that study does, and by under 0.6 eV if at all, on a structure from that study. Whatever that state's energy, the charges +1 and −1 cross 4.52 eV above the valence-band top and 0.37 eV below the conduction-band bottom, so the donor level is at least that deep. The charge of −1 may not be stable at all, since the state at a charge of 0 may lie lower.", "Counting from the valence-band top, the study from r²SCAN's energies, in the same gap, has (+1/0) at 3.98 eV; (0/−1) unsettled at 4.76 eV. That study's energy at a charge of 0 isn't plain r²SCAN's, whose self-interaction tends to spread a carrier. The trapped electron's energy is taken from its orbital, as calculated in the same structure without that carrier. Not all of that study's levels are settled.", "At a charge of +1, it has 6 O at 2.16 to 2.44 Å, where Zn had 5 O at 1.96 to 2.32 Å, and lies 0.5 Å off the site. At a charge of −1, it has 7 O at 2.14 to 2.54 Å, where Zn had 5 O at 1.96 to 2.32 Å (of which 1 O is now 2.85 Å away), and lies 1.1 Å off the site, and one O atom has moved 1.0 Å towards the defect's site.", "With self-interaction taken out, the study in r²SCAN traps an electron 0.91 eV from the conduction-band bottom, at a charge of 0. Methods can differ by half an eV or more on such a carrier, even on one structure.", "These further numbers aren't settled. A state at a charge of 0 isn't counted, since a carrier is bound less than in r²SCAN with its self-interaction taken out. If it is counted, then by HSE06's own states, at +1, 0 and −1, the metastable (+1/0) lies 0.02 eV below the conduction-band bottom.", "HSE06 often makes so wide a gap too narrow, by a few tenths of an eV or, in the widest, by over 2 eV, so levels may lie further from one edge or both than is given, and one just inside the true gap may be missed."]}, "run_times": {"this_property": ["Our DFT code, r²SCAN single point (26 atoms, 36 k-points): 28 s on 4 vCPUs (Intel Xeon).", "Our DFT code, HSE06 single point with band energies (26 atoms, 20 k-points, bands at 4 k-points): 2.4 min on 16 vCPUs (Intel Xeon).", "Our DFT code, r²SCAN single point with band energies (26 atoms, 60 k-points, bands at 4 k-points): 6 s on 16 vCPUs (AMD EPYC).", "Our DFT code, r²SCAN DFPT Γ-point phonons, permittivity and Born charges with their ground state (26 atoms, 36 k-points, further k-points of its own for the field's response): 1.9 min on 16 vCPUs (Intel Xeon).", "pydefect, finite-size charge corrections, 20 runs: 2 to 3 s each on 4 vCPUs (AMD EPYC), summing to 53 s.", "Its runs, timed or not, include those on the perfect crystal, and the semilocal search for the defect's structures."]}}